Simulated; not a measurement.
{"material": "HfO2 with Ca on 9.38% of the cation sites and compensating vacancies on 4.69% of the O sites, stress-free", "wanted": "its permittivity, stiffness and piezoelectric constants", "series": ["Fluorite oxides with 3 Ca on cation sites and 3 anion vacancies, in a cell of 32 formula units, stress-free: the host changes", "HfO2 with 3 X on cation sites and 3 anion vacancies, in a cell of 32 formula units, stress-free: the element X changes", "HfO2 with n Ca on cation sites and n anion vacancies, in a cell of 32 formula units, stress-free: the number n changes"], "method": "Plane-wave PAW DFT in our DFT code, at 0 K, in a neutral periodic cell of 32 formula units, Hf29Ca3O61, with a smooth cutoff centred at 570 eV (510 in HSE06). Structures were searched with the learned potential PET-MAD, and relaxed on the forces of r²SCAN+rVV10. The cations are in one fixed quasi-random arrangement. Vacancies and guest anions are on the lowest sites that a search of each stress-free phase found. The search for the tetragonal phase leans against forms in which Hf and Zr lose their eighth bond, so such a form can lie lower. The cell's edges are relaxed and its angles held, but for the monoclinic one. Values in r²SCAN, PBEsol, LDA and HSE06 are each relaxed again in that functional, on its own lattice. Gaps are between the last filled and the first empty level on four k-points that include Γ, after a search for lower electronic states. Optical permittivities and Born charges are by perturbation theory, on k-points that our DFT code refines. The ions' harmonic response, the stiffness and the Berry phases are by finite differences on the k-point (¼, ¼, ¼), and in HSE06 on those four points.", "definitions": "Permittivities are relative and at fixed strain, stiffnesses are at fixed field, and piezoelectric constants are the proper ones. All are those of one domain, with no part from moving walls, hopping defects or a change of phase. Axes 1, 2 and 3 are x, y and z, which lie along or near each cell's a, b and c. In the polar phase a is the long axis, and c points along the polarisation as counted from the fluorite structure. The tetragonal phase has a cell like the fluorite's, and its fourfold axis is that of its largest shift, which is usually a. d33f is along c, with the plane across it clamped. A mean is a third of the trace. The effective polar frequency is that at which one vibration with all the Born charges' strength would give the ions' part of the permittivity. The shifts are means along axis 3, for a field or a strain along it, and linearity is tested only there. Coordinations are Hoppe's effective ones.", "known_errors": ["Mean errors of r²SCAN+rVV10 against measurements at room temperature, with marks that were set beforehand: monoclinic and polar fluorites' static permittivity, 17% on 4 values (mark 25%); bulk yttria-stabilised zirconia's static permittivity, 21% on 4 values (mark 20%) and 44% on 1 change with doping, which misses; doped tetragonal and cubic films' static permittivity, 41% on 6 values (mark 25%), which misses; yttria-stabilised zirconia's optical permittivity, 9% on 1 value (mark 10%).", "For HfO2 and its alloys alone, the sizes were off by these amounts: static permittivity −31 to +145% (8 values).", "For ZrO2 and its alloys alone, the sizes were off by these amounts: static permittivity −11 to +27% (6 values); optical permittivity +9% (1 value).", "Laboratories differ by up to about half on these permittivities. Stiffnesses, piezoelectric constants, strained films and uncompensated vacancies weren't checked against measurements.", "Against denser k-meshes, in one or two doped cells, the semilocal permittivities, stiffnesses and e33 moved by 0.2% at most, and the shears' e by under 2%, but the one k-point splits tetragonal HfO2's two equal principal values by up to 6%.", "In 16 polar cells VASP, along our DFT code's patterns of shifts, differed on average by 2.9% in the ions' part of ε33, 3.7% in e33 and 0.6% in C33.", "In 3 doped hafnias, the standard deviation between two or three quasi-random arrangements was 0 to 2% in the monoclinic phase's mean static permittivity, 1 to 5% in the polar one's, 18 to 39% in the tetragonal one's and 7 to 43% in e33.", "In 5 doped zirconias, the standard deviation between two or three quasi-random arrangements was 0 to 1% in the monoclinic phase's mean static permittivity, 1 to 10% in the polar one's, 2 to 7% in the tetragonal one's and 3 to 32% in e33."], "doubts": ["Some of these results are doubtful; see the notes after them."], "phases": {"polar orthorhombic (Pca2₁)": {"mean_static_permittivity": {"r²SCAN+rVV10": 24.8, "r²SCAN": 24.7, "PBEsol": 26.1, "HSE06": 25.8}, "static_permittivity_11_22_33": {"r²SCAN+rVV10": [20.4, 23.0, 31.0], "r²SCAN": [20.3, 23.9, 29.9], "PBEsol": [21.4, 24.9, 31.9], "HSE06": [20.1, 23.1, 34.1]}, "mean_optical_permittivity": {"r²SCAN+rVV10": 4.54, "r²SCAN": 4.52, "PBEsol": 4.92, "HSE06": 4.24}, "e33_C_per_m2": {"r²SCAN+rVV10": -0.15, "r²SCAN": -0.45, "PBEsol": -0.33, "HSE06": -0.32}, "e31_C_per_m2": {"r²SCAN+rVV10": 0.85, "r²SCAN": -0.08, "PBEsol": 0.45, "HSE06": 0.23}, "e32_C_per_m2": {"r²SCAN+rVV10": -1.06, "r²SCAN": -1.2, "PBEsol": -1.1, "HSE06": -1.53}, "e15_C_per_m2": {"r²SCAN+rVV10": 0.43, "r²SCAN": 0.22, "PBEsol": 0.32, "HSE06": 0.23}, "e24_C_per_m2": {"r²SCAN+rVV10": 0.6, "r²SCAN": 0.52, "PBEsol": 0.57, "HSE06": 0.45}, "d33_pm_per_V": {"r²SCAN+rVV10": 0.6, "r²SCAN": 0.0, "PBEsol": 0.0, "HSE06": 0.9}, "d31_pm_per_V": {"r²SCAN+rVV10": 8.6, "r²SCAN": 2.3, "PBEsol": 5.3, "HSE06": 5.6}, "d32_pm_per_V": {"r²SCAN+rVV10": -5.7, "r²SCAN": -3.8, "PBEsol": -4.7, "HSE06": -6.2}, "d15_pm_per_V": {"r²SCAN+rVV10": 11.4, "r²SCAN": 4.4, "PBEsol": 7.5, "HSE06": 6.1}, "d24_pm_per_V": {"r²SCAN+rVV10": 10.6, "r²SCAN": 8.1, "PBEsol": 9.9, "HSE06": 8.4}, "d33f_pm_per_V": {"r²SCAN+rVV10": 0.68, "r²SCAN": -0.72, "PBEsol": -0.19, "HSE06": 0.1}, "C11_C22_C33_GPa": {"r²SCAN+rVV10": [308, 392, 398], "r²SCAN": [308, 383, 392], "PBEsol": [303, 372, 379], "HSE06": [293, 382, 391]}, "C23_C13_C12_GPa": {"r²SCAN+rVV10": [135, 109, 134], "r²SCAN": [129, 106, 124], "PBEsol": [129, 108, 127], "HSE06": [125, 95, 117]}, "C44_C55_C66_GPa": {"r²SCAN+rVV10": [66, 57, 83], "r²SCAN": [67, 57, 80], "PBEsol": [62, 57, 79], "HSE06": [60, 55, 79]}, "Hill_bulk_and_shear_moduli_GPa": {"r²SCAN+rVV10": [198, 82], "r²SCAN": [196, 84], "PBEsol": [193, 80], "HSE06": [186, 80]}, "gap_eV": {"r²SCAN+rVV10": 4.43, "r²SCAN": 4.45, "PBEsol": 3.94, "HSE06": 5.58}, "lattice_constants_A": {"r²SCAN+rVV10": [5.195, 5.059, 5.1], "r²SCAN": [5.214, 5.071, 5.113], "PBEsol": [5.191, 5.058, 5.098], "HSE06": [5.211, 5.076, 5.114]}, "no_value": {"LDA": "It relaxed to a structure nearer to the tetragonal phase. It ended 0.40 Å rms from the pure tetragonal phase, with 6 atoms over 0.7 Å from its sites, and 37% of the way to the antipolar phase."}, "what_explains_them_in_r²SCAN+rVV10": {"volume_per_cation_site_A3": 33.51, "density_g_per_cm3": 9.713, "by_element": {"Ca": {"coordination": 6.6, "bond_A": 2.34, "bader_charge_e": 1.59, "mean_born_charge_e": 2.53, "shift_against_O_pm_per_MV_per_cm": 7.49, "shift_against_O_pm_per_percent_of_strain": -0.32}, "Hf": {"coordination": 6.5, "bond_A": 2.123, "bader_charge_e": 2.72, "mean_born_charge_e": 5.11, "shift_against_O_pm_per_MV_per_cm": 5.35, "shift_against_O_pm_per_percent_of_strain": -0.2}, "O": {"coordination": 3.4, "bond_A": 2.133, "bader_charge_e": -1.37, "mean_born_charge_e": -2.55}}, "largest_shear_stress_that_the_held_shape_leaves_GPa": 2.3, "anions'_mean_polar_shift_A": 0.185, "vacancies'_and_guest_anions'_sites": [{"what": "anion vacancy", "bonded_sites": ["Ca", "Hf", "Hf"], "nearest_dopant_A": 2.2, "nearest_vacancy_A": 3.0}, {"what": "anion vacancy", "bonded_sites": ["Ca", "Hf", "Hf"], "nearest_dopant_A": 2.0, "nearest_vacancy_A": 3.0}, {"what": "anion vacancy", "bonded_sites": ["Hf", "Hf", "Hf"], "nearest_dopant_A": 4.2, "nearest_vacancy_A": 6.3}], "effective_polar_frequency_per_cm": 267, "ions'_part_of_the_permittivity_33": {"linear": 26.5, "between fields of ±1 MV/cm": 111.5}, "with_the_ions_clamped": {"e33_C_per_m2": 0.37, "C33_GPa": 441}, "ions'_part_of_e33_C_per_m2": {"linear": -0.53, "between strains of ±0.5%": -0.52}}}, "tetragonal (P4₂/nmc)": {"mean_static_permittivity": {"r²SCAN+rVV10": 23.9, "r²SCAN": 24.2, "PBEsol": 25.1, "LDA": 25.9, "HSE06": 23.4}, "static_permittivity's_principal_values": {"r²SCAN+rVV10": [20.5, 24.4, 26.8], "r²SCAN": [20.7, 24.7, 27.0], "PBEsol": [21.6, 25.6, 27.9], "LDA": [22.2, 25.3, 30.1], "HSE06": [19.9, 23.8, 26.5]}, "mean_optical_permittivity": {"r²SCAN+rVV10": 4.57, "r²SCAN": 4.54, "PBEsol": 4.95, "LDA": 4.99, "HSE06": 4.27}, "gap_eV": {"r²SCAN+rVV10": 4.58, "r²SCAN": 4.65, "PBEsol": 4.06, "LDA": 3.96, "HSE06": 5.8}, "lattice_constants_A": {"r²SCAN+rVV10": [5.093, 5.108, 5.103], "r²SCAN": [5.114, 5.121, 5.117], "PBEsol": [5.093, 5.105, 5.101], "LDA": [5.043, 5.06, 5.055], "HSE06": [5.114, 5.122, 5.118]}, "share_of_Hf_and_Zr_with_eight_bonds_of_those_that_vacancies_allow": {"r²SCAN+rVV10": 0.22, "r²SCAN": 0.22, "PBEsol": 0.22, "LDA": 0.33, "HSE06": 0.22}, "no_value": {"r²SCAN+rVV10": "It's unstable against some strain, so nothing that rests on its stiffness is given."}, "note": "In r²SCAN+rVV10 it's nearer to the cubic phase than to the tetragonal one.", "what_explains_them_in_r²SCAN+rVV10": {"volume_per_cation_site_A3": 33.19, "density_g_per_cm3": 9.808, "by_element": {"Ca": {"coordination": 6.6, "bond_A": 2.363, "bader_charge_e": 1.6, "mean_born_charge_e": 2.53, "shift_against_O_pm_per_MV_per_cm": 0.95}, "Hf": {"coordination": 6.7, "bond_A": 2.133, "bader_charge_e": 2.73, "mean_born_charge_e": 5.16, "shift_against_O_pm_per_MV_per_cm": 0.8}, "O": {"coordination": 3.5, "bond_A": 2.142, "bader_charge_e": -1.37, "mean_born_charge_e": -2.58}}, "largest_shear_stress_that_the_held_shape_leaves_GPa": 2.2, "anions'_mean_tetragonal_shift_along_a_b_c_A": [0.06, 0.12, 0.08], "vacancies'_and_guest_anions'_sites": [{"what": "anion vacancy", "bonded_sites": ["Ca", "Hf", "Hf", "Hf"], "nearest_dopant_A": 2.2, "nearest_vacancy_A": 3.6}, {"what": "anion vacancy", "bonded_sites": ["Hf", "Hf", "Hf", "Hf"], "nearest_dopant_A": 4.2, "nearest_vacancy_A": 5.7}, {"what": "anion vacancy", "bonded_sites": ["Ca", "Hf", "Hf", "Hf"], "nearest_dopant_A": 2.2, "nearest_vacancy_A": 3.6}], "effective_polar_frequency_per_cm": 276, "ions'_part_of_the_permittivity_33": {"linear": 19.7, "between fields of ±1 MV/cm": 19.9}}}, "monoclinic (P2₁/c)": {"mean_static_permittivity": {"r²SCAN+rVV10": 16.5, "r²SCAN": 16.9, "PBEsol": 17.5, "LDA": 16.6, "HSE06": 16.4}, "static_permittivity's_principal_values": {"r²SCAN+rVV10": [14.6, 17.0, 17.9], "r²SCAN": [15.0, 17.5, 18.4], "PBEsol": [15.4, 17.9, 19.0], "LDA": [14.6, 17.0, 18.1], "HSE06": [14.7, 16.9, 17.6]}, "mean_optical_permittivity": {"r²SCAN+rVV10": 4.39, "r²SCAN": 4.35, "PBEsol": 4.74, "LDA": 4.77, "HSE06": 4.08}, "Hill_bulk_and_shear_moduli_GPa": {"r²SCAN+rVV10": [178, 89]}, "gap_eV": {"r²SCAN+rVV10": 3.99, "r²SCAN": 4.06, "PBEsol": 3.52, "LDA": 3.43, "HSE06": 5.15}, "lattice_constants_A": {"r²SCAN+rVV10": [5.284, 5.133, 5.195], "r²SCAN": [5.309, 5.154, 5.202], "PBEsol": [5.29, 5.139, 5.193], "LDA": [5.235, 5.091, 5.152], "HSE06": [5.316, 5.167, 5.2]}, "what_explains_them_in_r²SCAN+rVV10": {"angles_deg": [90.0, 90.0, 98.7], "volume_per_cation_site_A3": 34.82, "density_g_per_cm3": 9.348, "by_element": {"Ca": {"coordination": 6.3, "bond_A": 2.338, "bader_charge_e": 1.59, "mean_born_charge_e": 2.5, "shift_against_O_pm_per_MV_per_cm": 0.54}, "Hf": {"coordination": 6.4, "bond_A": 2.112, "bader_charge_e": 2.71, "mean_born_charge_e": 5.03, "shift_against_O_pm_per_MV_per_cm": 0.5}, "O": {"coordination": 3.3, "bond_A": 2.121, "bader_charge_e": -1.37, "mean_born_charge_e": -2.52}}, "largest_shear_stress_that_the_held_shape_leaves_GPa": 1.1, "vacancies'_and_guest_anions'_sites": [{"what": "anion vacancy", "bonded_sites": ["Ca", "Hf", "Hf"], "nearest_dopant_A": 2.1, "nearest_vacancy_A": 5.1}, {"what": "anion vacancy", "bonded_sites": ["Hf", "Hf", "Hf"], "nearest_dopant_A": 3.6, "nearest_vacancy_A": 2.8}, {"what": "anion vacancy", "bonded_sites": ["Hf", "Hf", "Hf"], "nearest_dopant_A": 3.6, "nearest_vacancy_A": 2.8}], "effective_polar_frequency_per_cm": 340, "ions'_part_of_the_permittivity_33": {"linear": 12.5, "between fields of ±1 MV/cm": 12.5}}}}, "changes": {"from": "HfO2, stress-free", "the polar phase's mean static permittivity": {"r²SCAN+rVV10": 3.9, "r²SCAN": 3.1, "PBEsol": 3.8, "HSE06": 5.0, "methods_agree_on_the_sign": "yes"}, "the polar phase's e33, in C/m²": {"r²SCAN+rVV10": 1.25, "r²SCAN": 0.82, "PBEsol": 1.01, "HSE06": 0.98, "methods_agree_on_the_sign": "yes"}, "the polar phase's d33 with its plane clamped, in pm/V": {"r²SCAN+rVV10": 4.1, "r²SCAN": 2.38, "PBEsol": 3.23, "HSE06": 3.21, "methods_agree_on_the_sign": "yes"}, "the tetragonal phase's mean static permittivity": {"r²SCAN+rVV10": -55.7, "r²SCAN": -97.9, "PBEsol": -60.3, "LDA": -30.3, "HSE06": -57.9, "methods_agree_on_the_sign": "yes"}, "the monoclinic phase's mean static permittivity": {"r²SCAN+rVV10": -0.8, "r²SCAN": -0.7, "PBEsol": -0.7, "LDA": -0.9, "HSE06": -0.6, "methods_agree_on_the_sign": "yes"}}, "r²SCAN+rVV10_structure_of_the_polar_phase": {"cell_A": [[10.391, 0.0, 0.0], [0.0, 10.118, 0.0], [0.0, 0.0, 10.199]], "fractional_positions": {"Ca": "0.0014 0.0040 0.9971; 0.7544 0.4925 0.7533; 0.4979 0.5022 0.5019", "Hf": "0.9821 0.9921 0.5105; 0.0116 0.7560 0.7589; 0.0124 0.7552 0.2539; 0.9816 0.4921 0.9982; 0.0080 0.4814 0.4850; 0.0101 0.2627 0.7467; 0.9914 0.2519 0.2377; 0.7646 0.9849 0.7516; 0.7718 0.9978 0.2515; 0.7523 0.7662 0.0140; 0.7213 0.7803 0.4965; 0.7600 0.4941 0.2609; 0.7318 0.2598 0.0071; 0.7338 0.2552 0.5009; 0.5022 0.9947 0.9820; 0.4715 0.9964 0.4956; 0.4959 0.7541 0.7343; 0.5115 0.7536 0.2439; 0.4870 0.4861 0.0095; 0.5169 0.2560 0.7485; 0.5158 0.2583 0.2590; 0.2586 0.9886 0.7567; 0.2705 0.9851 0.2212; 0.2366 0.7486 0.9962; 0.2267 0.7571 0.5032; 0.2730 0.4895 0.7580; 0.2628 0.4829 0.2474; 0.2375 0.2555 0.0044; 0.2482 0.2648 0.5135", "O": "0.8642 0.8615 0.8776; 0.8717 0.8413 0.6275; 0.8611 0.8640 0.3794; 0.8857 0.8562 0.1357; 0.9100 0.6117 0.8495; 0.9125 0.6022 0.3517; 0.8198 0.5993 0.0931; 0.8727 0.3391 0.8823; 0.8956 0.3787 0.6160; 0.8671 0.3572 0.3734; 0.8768 0.3718 0.1273; 0.9239 0.0929 0.7952; 0.8101 0.0839 0.5731; 0.9347 0.0958 0.3434; 0.8478 0.1258 0.1088; 0.6190 0.8467 0.8664; 0.6161 0.9014 0.6193; 0.6071 0.8940 0.3703; 0.6457 0.9009 0.1184; 0.6360 0.6489 0.6267; 0.6636 0.6523 0.3473; 0.5775 0.6558 0.0724; 0.6114 0.3783 0.8866; 0.6404 0.3652 0.6324; 0.6245 0.3846 0.3740; 0.6302 0.3931 0.1319; 0.6665 0.1235 0.8578; 0.5599 0.1534 0.5706; 0.6719 0.1478 0.3327; 0.5733 0.1516 0.0892; 0.3659 0.8495 0.8687; 0.3751 0.8627 0.6180; 0.3572 0.8478 0.3664; 0.3948 0.8574 0.1147; 0.4490 0.5856 0.8315; 0.3326 0.6188 0.6043; 0.4188 0.5929 0.2988; 0.3150 0.5784 0.0658; 0.3668 0.3511 0.8825; 0.3800 0.3498 0.6373; 0.3619 0.3553 0.3754; 0.3807 0.3456 0.1294; 0.4306 0.0827 0.8098; 0.3073 0.0891 0.5755; 0.4017 0.1016 0.3266; 0.3332 0.0803 0.0489; 0.1246 0.8796 0.8726; 0.1265 0.8905 0.6270; 0.1099 0.8907 0.3761; 0.1453 0.8644 0.1306; 0.1723 0.6443 0.8325; 0.0546 0.6504 0.5862; 0.1634 0.6252 0.3541; 0.0719 0.6418 0.0927; 0.1175 0.3915 0.8723; 0.1461 0.4008 0.6219; 0.1180 0.3542 0.3688; 0.1232 0.3817 0.1191; 0.1668 0.1480 0.8447; 0.0713 0.1623 0.5707; 0.1337 0.1335 0.1629"}}, "notes_on_the_results": {"doubts": ["In every method the polar cell lies 32 to 35% of the way from the pure phase to the tetragonal phase, so its piezoelectric constants can be far from an undistorted one's.", "Of two searches for the stress-free polar phase, before any neutral vacancy was added, the less distorted cell was kept, which lay 32% of the way to another phase or variant. The other, at 37%, was 10 meV per formula unit lower in r²SCAN+rVV10.", "The polar phase's ions don't respond linearly to fields of ±1 MV/cm in r²SCAN+rVV10, so its linear values may hold only for much smaller ones.", "In every method the tetragonal cell has distorted with the cell's own period, and only 22 to 33% of the Hf and Zr that could have eight bonds keep them. That can halve its permittivity.", "In r²SCAN+rVV10 the tetragonal cell would deform if it were wholly free, so its permittivity is only that of a held cell. The other methods weren't tested for that."]}, "run_times": ["one phase's search with PET-MAD, and its r²SCAN+rVV10 relaxations in our DFT code, 6 runs (93 atoms): 1,573 to 10,442 s each on 4 vCPUs (AMD EPYC).", "r²SCAN+rVV10 relaxations and responses to fields and strains, for 3 phases, in our DFT code (93 atoms): 5,207 s on 16 vCPUs (Intel Xeon).", "the phases relaxed again in r²SCAN, in our DFT code, with steps from PET-MAD (93 atoms): 138 s on 8 vCPUs (AMD EPYC).", "r²SCAN relaxations and responses to fields and strains, for 3 phases, in our DFT code (93 atoms): 1,451 s on 16 vCPUs (AMD EPYC).", "the phases relaxed again in PBEsol, in our DFT code, with steps from PET-MAD (93 atoms): 109 s on 8 vCPUs (AMD EPYC).", "PBEsol relaxations and responses to fields and strains, for 3 phases, in our DFT code (93 atoms): 1,014 s on 16 vCPUs (AMD EPYC).", "the phases relaxed again in LDA, in our DFT code, with steps from PET-MAD (93 atoms): 294 s on 8 vCPUs (AMD EPYC).", "LDA relaxations and responses to fields and strains, for 2 phases, in our DFT code (93 atoms): 541 s on 16 vCPUs (AMD EPYC).", "HSE06 relaxations and responses to fields and strains, for 3 phases, in our DFT code (93 atoms): 477 s on one H200."]}